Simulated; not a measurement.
{"formula": "C16H12O2S", "space_group": "P-1", "property": "Bader charges", "method": {"name": "r²SCAN+rVV10, with Bader's analysis of the density", "program": "our DFT code", "known_error": "In our tests on over 100 crystals, our DFT code's and VASP's mean charges of an element differed by 0.01 e in the median, and by about 0.3 e at most, in perchlorates, where our DFT code's match a calculation with all the electrons."}, "notes": ["Sites are numbered by element in the order of the structure's list, and are given only where an element's atoms differ by 0.05 e or more.", "A Bader charge is not an oxidation state: in a salt it's usually smaller, and in an alloy it also counts how the atoms share the space.", "Our own script averages the atoms' charges, and gives any maximum of the density on a bond between two like atoms of a non-metal or metalloid to those atoms.", "The remaining notes are on the crystal's structure and ground state.", "In a crystal of molecules, the gap in r²SCAN+rVV10 was typically 35 to 45% narrower than by G₀W₀ in our tests."], "structure": {"cell": {"a": 7.509, "b": 9.372, "c": 9.352, "alpha": 86.83, "beta": 75.39, "gamma": 70.28}, "sites": [["C", "2i", 0.0133, 0.0715, 0.2965], ["C", "2i", 0.0588, 0.2642, 0.4907], ["C", "2i", 0.1171, 0.6973, 0.5501], ["C", "2i", 0.137, 0.7945, 0.6477], ["C", "2i", 0.1868, 0.0341, 0.3395], ["C", "2i", 0.2092, 0.1305, 0.4363], ["C", "2i", 0.2052, 0.5447, 0.157], ["C", "2i", 0.2176, 0.6876, 0.1449], ["C", "2i", 0.2317, 0.3061, 0.0455], ["C", "2i", 0.2415, 0.4542, 0.0304], ["C", "2i", 0.2646, 0.7466, 1.0048], ["C", "2i", 0.2712, 0.2154, 0.9235], ["C", "2i", 0.2935, 0.5107, 0.886], ["C", "2i", 0.3019, 0.6607, 0.8788], ["C", "2i", 0.3237, 0.2702, 0.7815], ["C", "2i", 0.3357, 0.4135, 0.7624], ["H", "2i", -0.0087, -0.0018, 0.2219], ["H", "2i", 0.0789, 0.3382, 0.5658], ["H", "2i", 0.1712, 0.4964, 0.2644], ["H", "2i", 0.1923, 0.7545, 0.2432], ["H", "2i", 0.1944, 0.2656, 0.1561], ["H", "2i", 0.2373, 0.5954, 0.505], ["H", "2i", 0.2757, 0.8591, 0.994], ["H", "2i", 0.2647, 0.1015, 0.9345], ["H", "2i", 0.3058, 0.9307, 0.2969], ["H", "2i", 0.3458, 0.1016, 0.4679], ["H", "2i", 0.3572, 0.1973, 0.6854], ["H", "2i", 0.3835, 0.4492, 0.6519], ["O", "2i", 0.3715, 0.8933, 0.7422], ["O", "2i", 0.4883, 0.3544, 0.3978], ["S", "2i", 0.3534, 0.7506, 0.7088]], "relaxed_in": "r²SCAN+rVV10", "starting_structure": "a measured one from the Crystallography Open Database"}, "values": {"mean_charges_e": {"C": -0.05, "H": 0.07, "O": -1.38, "S": 2.63}, "charges_of_unlike_sites_e": {"C1": -0.02, "C2": -0.03, "C3": -0.03, "C4": -0.22, "C5": -0.02, "C6": -0.01, "C7": -0.03, "C8": -0.01, "C9": -0.03, "C10": 0.0, "C11": -0.01, "C12": -0.03, "C13": 0.0, "C14": -0.21, "C15": -0.04, "C16": -0.04}, "mean_basin_volumes_Å3": {"C": 11.0, "H": 6.4, "O": 18.1, "S": 7.0}}, "ground_state": {"method": "r²SCAN+rVV10", "program": "our DFT code", "energy_above_hull_meV_per_atom": 203, "magnetic_order": "none"}, "notes_on_the_results": {"notes": ["The remaining notes are on the crystal's structure and ground state.", "Its volume ends 7% smaller than in the measured structure from which it began. The calculation leaves out thermal and zero-point expansion."]}, "run_times": {"this_property": ["Our DFT code, r²SCAN+rVV10 single point with Bader charges (62 atoms, 75 k-points): 21 s on 16 vCPUs (AMD EPYC)."]}}